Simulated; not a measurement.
{"step": "Ni(tmeda)Cl2* + Al(CH3)2* → Ni(tmeda)Cl* + Al(CH3)2Cl*", "abbreviations": {"tmeda": "tetramethylethylenediamine, C6H16N2"}, "face": "NiAl(110)", "about": "Part of a network of reactions for the thermal atomic layer deposition of NiAl on itself. The slab was cut from the crystal at rev-vdW-DF2's lattice (a = 2.881 Å), and is 6.2 Å thick, with its lowest 50% of atoms held and Al and Ni outermost. In rev-vdW-DF2 it had the lowest surface energy of 8 endings of 5 low-index faces that aren't polar, each in its smallest cell, at chemical potentials midway between those of the film's equilibria with its two neighbouring solids. In rev-vdW-DF2's tests of this slab with Cl, CO and an adatom, a finer k-mesh than the energies' moved an energy of adsorption by up to 0.02 eV (1.2%), a wider cell (where the site was the same) by 0.01 eV (1.1%), and more held layers by 0.04 eV (2.9%), where the percentages are of those energies' mean size.", "method": "Plane-wave PAW DFT in our DFT code. rev-vdW-DF2 made the structures and vibrations, from starts that learned potentials proposed, and r²SCAN+rVV10, optB88-vdW and RPBE are single points on those structures. optB88-vdW is close kin to rev-vdW-DF2, so their agreement shows little, and RPBE has no dispersion, so it binds large fragments too weakly. A star marks what is adsorbed. Each fragment is alone in its cell on a clean face, where a film that grows is crowded and rough. Energies are electronic, with no zero-point energy unless they say so. The slab is Al56Ni56, with its lowest 56 atoms held, in a cell of 1.64 nm² by 25 Å, with a dipole correction. Its k-mesh is 2×2 shifted for structures and 3×3 for energies, which are extrapolated from a Gaussian smearing of 0.2 eV. Each energy had a search for lower electronic states. rev-vdW-DF2's also tested for a magnet, and the other methods have spin only where it found one. Wavenumbers are with the slab held still, so by the reduced mass the stretch of a bond to one of its atoms is too low, by up to about half where that atom is much the lighter. Reactants and products are each at their lowest found, and apart, from runs that aren't among those timed here. For a metal complex that any cycle doses, a whole silane, H2, O2, O3 and N2O, that is only among the forms in which it lands from the gas. Atoms count as bonded within 1.22 times the sum of their covalent radii plus 0.1 Å, and hollows of different stacking aren't told apart.", "search": "The learned potential PET-MAD began 18 scans and 40 guesses with the bonds half made, and refined the lowest, which it also tried at 24 other places. Another learned potential climbed from 32 copies of the lowest tops. DFT tried 3 of the lowest paths, and a lower one may exist. Moves between sites and conformers are taken to be faster than the step. One calculator jumped between all these structures, which is the likely cause of any warning on its trajectory's energy.", "known_errors": ["Against 15 barriers of small molecules on Ru, Rh, Ir and NiAl, derived from measurements (three are those of functionals that match molecular beams, one of them RPBE), the mean absolute error was 0.41 eV (46% of the mean size) in rev-vdW-DF2, 0.50 (55%) in r²SCAN+rVV10, 0.35 (39%) in optB88-vdW and 0.16 (18%) in RPBE. On average rev-vdW-DF2 put the 7 from the gas 0.56 eV (77%) too low, the 5 splittings on the surface 0.29 eV (31%) too low and the 3 recombinations 0.28 eV (22%) too high. In rev-vdW-DF2, 29 differences between them of over 0.2 eV (0.87 on average) were 58% off, and 86% had the right sign. So rev-vdW-DF2 missed our pass mark (0.2 eV and 25%, with differences under 50% off and 85% right in sign). RPBE met it. Trends between faces are barely tested. No measured case had a halogen, a precursor or a large ligand, or was on Mo or a silicide.", "In all 26 whole reactions that were checked against tabulated enthalpies (of metal halides, carbonyls and RuO₄), all four methods put the way from the gaseous precursor to the film too far uphill, by a mean 1.6 to 1.9 eV a molecule (47% to 57% of the mean size). Their spread doesn't show this error, and how it's shared among the steps is unknown.", "A random 162 steps were searched again on PET-MAD alone, about three times as hard and from another seed. In rev-vdW-DF2 its top was over 0.1 eV lower (about 14% of a typical barrier) in 24, and that much higher in 11. Only 10 of the lower ones were converged saddles that lead to the products, and those were at most 0.5 eV lower.", "As a test of the program alone, VASP made r²SCAN+rVV10 single points on the same structures for 1099 steps of smaller fragments without spin. Its barriers differed from our DFT code's by a mean 0.004 eV (0.6% of their mean size), and by at most 0.03."], "outcome": "On the lowest proposed path DFT couldn't converge this step's saddle, so the barrier is only an estimate, which may be too high or too low. The top is no stationary point: DFT relaxed it with its reacting coordinates held where PET-MAD's path was highest, and with springs on any other bond within the adsorbate that was about to part. ", "reaction_energy_eV": {"rev-vdW-DF2": -1.15, "r²SCAN+rVV10": -0.75, "optB88-vdW": -1.15, "RPBE": -0.81, "range": "0.40 eV, 41% of their mean size (0.40 eV without RPBE)", "signs": "agree"}, "in_rev-vdW-DF2": {"apart": {"Ni(tmeda)Cl2*": "Cl to 1 Al and 1 Ni; Cl to 1 Al", "Al(CH3)2*": "Al to 2 Al and 2 Ni", "Al(CH3)2Cl*": "Al to 1 Al and 1 Ni; Cl to 1 Al", "Ni(tmeda)Cl*": "Ni to 2 Al and 2 Ni; N to 1 Al; Cl to 1 Ni"}, "at_the_top": {"bonds_to_the_slab_Å": {"Ni1–Al(s)": [2.87], "Cl26–Al(s)": [2.46], "Cl27–Al(s)": [2.42], "Cl27–Ni(s)": [2.44], "Al28–Ni(s)": [2.45], "Al28–Al(s)": [3.17]}, "own_bonds_Å": {"Ni1–N6": 2.18, "C2–N6": 1.48, "N6–C7": 1.48, "N6–C11": 1.49, "C11–C14": 1.51, "Ni1–N17": 2.15, "C14–N17": 1.48, "N17–C18": 1.48, "N17–C22": 1.47, "Ni1–Cl26": 2.49, "Ni1–Cl27": 2.52, "Cl26–Al28": 2.49, "Al28–C29": 2.0, "Al28–C33": 1.99}, "bader_charge_e": -0.26, "bader_charges_e": {"Ni1": 0.51, "C2": 0.28, "N6": -0.92, "C7": 0.3, "C11": 0.3, "C14": 0.31, "N17": -0.94, "C18": 0.3, "C22": 0.28, "Cl26": -0.82, "Cl27": -0.7, "Al28": 2.1, "C29": -0.7, "C33": -0.68}, "work_function_eV": {"clean": 4.87, "with_it": 3.62}, "d_band_centre_of_the_bonded_atoms_when_clean_eV": -1.54, "moment_of_the_cell_μB": 1.12, "largest_move_of_a_slab_atom_Å": 0.18, "wavenumbers_cm-1": "56i 42 44 47 51 66 72 78 96 98 114 119 125 134 141 149 159 168 175 182 186 201 206 218 222 232 241 244 292 314 317 335 359 413 437 442 459 487 542 562 593 601 628 650 697 765 789 919 941 981 987 1006 1033 1057 1077 1080 1109 1142 1146 1163 1167 1190 1219 1227 1261 1275 1340 1371 1384 1387 1389 1393 1396 1403 1412 1419 1423 1425 1431 1434 1439 1445 1448 1449 1456 1471 2879 2879 2886 2891 2895 2896 2903 2933 2958 2966 2966 2976 2977 2981 2991 2999 3005 3014 3021 3022 3056 3095"}}, "notes": ["Ni(tmeda)Cl2* is taken as it lands from the gas, with no full bond from its Ni to the slab. A form with one may be much lower, and may be the one in which it lands on another face.", "Whatever has over nine atoms other than H is in a wider cell than the rest. Each energy is taken against its own cell's clean slab.", "Past the top further bonds part, to give Ni(tmeda)* + Al(CH3)2Cl* + Cl*, so the path doesn't end at the equation's products, and any backward rate follows only from detailed balance."], "run_times": ["a search for a fragment's poses with the learned potential PET-MAD (139 atoms): 612 s on 16 vCPUs (AMD EPYC).", "a search for a step's saddles with the learned potential PET-MAD (148 atoms): 2,374 s on 16 vCPUs (AMD EPYC).", "rev-vdW-DF2 search for a saddle and its ends in our DFT code, with the learned potential PET-MAD choosing the steps (148 atoms): 22,991 s on 16 vCPUs (Intel Xeon).", "rev-vdW-DF2 relaxation of a slab in our DFT code (112 atoms): 39 s on 16 vCPUs (AMD EPYC).", "rev-vdW-DF2 single point on a slab in our DFT code, with a search for lower electronic states, 2 runs (112 atoms): 30 to 340 s each on 16 vCPUs (AMD EPYC).", "r²SCAN+rVV10 single point on a slab in our DFT code, with a search for lower electronic states (112 atoms): 181 s on 16 vCPUs (AMD EPYC).", "optB88-vdW single point on a slab in our DFT code, with a search for lower electronic states (112 atoms): 49 s on 16 vCPUs (AMD EPYC).", "RPBE single point on a slab in our DFT code, with a search for lower electronic states (112 atoms): 39 s on 16 vCPUs (AMD EPYC).", "searches for saddles and their ends with a learned potential, and not DFT (148 atoms): 13 s on one shared H100.", "rev-vdW-DF2 single point on a slab in our DFT code, with a search for lower electronic states (148 atoms): 325 s on 32 vCPUs (Intel Xeon).", "r²SCAN+rVV10 single point on a slab in our DFT code, with a search for lower electronic states (148 atoms): 604 s on 32 vCPUs (Intel Xeon).", "optB88-vdW single point on a slab in our DFT code, with a search for lower electronic states (148 atoms): 567 s on 32 vCPUs (Intel Xeon).", "RPBE single point on a slab in our DFT code, with a search for lower electronic states (148 atoms): 265 s on 32 vCPUs (Intel Xeon).", "rev-vdW-DF2 force constants of an adsorbate by finite differences in our DFT code, 6 runs (148 atoms): 1,481 to 5,578 s each on 16 vCPUs (AMD EPYC, Intel Xeon)."]}